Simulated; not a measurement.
{"formula": "C15H11BrN2O", "space_group": "P-1", "property": "refractive index and optical absorption", "method": {"name": "r²SCAN+rVV10 by independent particles, moved to HSE06's gap, without excitons, local fields, phonons or spin–orbit coupling", "program": "dft", "known_error": "In our tests on three crystals of molecules or rare-gas atoms the refractive index was 6 to 9% too high, partly because their relaxed cells are denser than the measured ones."}, "notes": ["Local fields, which are strong in a molecule or a molecular ion, would lower the index most along its bonds, and can halve the birefringence, though they hardly changed a carbonate's.", "The onsets rest on HSE06's gap, which is too narrow in such crystals, and leave out excitons, which lower a real edge and so take back much of that error, or reverse it. In our two tests, that gap lay 0.3 and 0.4 eV above the measured edge of absorption.", "Coordinates of k are in the reciprocal axes of the conventional cell.", "The remaining notes are on the crystal's structure and ground state.", "In a crystal of molecules, the gap in r²SCAN+rVV10 was typically 35 to 45% narrower than by G₀W₀ in our tests."], "values": {"refractive_index_at_long_wavelengths": 1.86, "electronic_permittivity": 3.47, "refractive_index_at_589_nm": 1.94, "refractive_index_at_589_nm_by_polarisation": {"at 35° from b": 1.6, "at 50° from a": 1.98, "at 41° from c": 2.2}, "birefringence_at_long_wavelengths": 0.5, "birefringence_at_589_nm": 0.602, "abbe_number": 14, "onset_of_direct_absorption_at_1_per_μm_eV": 3.82, "onset_above_band_gap_eV": 0.09, "onset_of_direct_absorption_at_10_per_μm_eV": 3.86, "direct_absorption_at_589_nm_per_μm": 0, "efficiency_of_an_ideal_solar_cell_0.5_μm_thick_by_direct_absorption_percent": 0.2}, "structure": {"cell": {"a": 7.925, "b": 8.29, "c": 9.816, "alpha": 89.22, "beta": 85.55, "gamma": 77.98}, "sites": [["C", "2i", 0.0348, 0.1984, 0.4766], ["C", "2i", 0.0337, 0.5836, 0.1875], ["C", "2i", 0.0653, 0.2485, 0.6041], ["C", "2i", 0.0607, 0.6344, 0.3231], ["C", "2i", 0.1213, 0.7336, 0.5802], ["C", "2i", 0.1376, 0.0346, 0.1328], ["C", "2i", 0.2183, 0.5649, 0.3796], ["C", "2i", 0.2465, 0.6168, 0.5102], ["C", "2i", 0.2809, 0.9238, 0.0498], ["C", "2i", 0.3163, 0.4044, 0.1902], ["C", "2i", 0.3138, 0.9552, 0.9116], ["C", "2i", 0.3881, 0.7905, 0.1091], ["C", "2i", 0.4458, 0.8524, 0.8342], ["C", "2i", 0.4497, 0.2854, 0.1093], ["C", "2i", 0.4798, 0.311, 0.9688], ["H", "2i", 0.0535, 0.1183, 0.0682], ["H", "2i", 0.1313, 0.1058, 0.4214], ["H", "2i", 0.1448, 0.7738, 0.6805], ["H", "2i", 0.1462, 0.4223, 0.034], ["H", "2i", 0.0599, 0.9631, 0.1957], ["H", "2i", 0.1859, 0.1991, 0.6491], ["H", "2i", 0.1908, 0.109, 0.2028], ["H", "2i", 0.2388, 0.0638, 0.8656], ["H", "2i", 0.3676, 0.5656, 0.5541], ["H", "2i", 0.3687, 0.7666, 0.2174], ["H", "2i", 0.3996, 0.4144, 0.9204], ["O", "2i", 0.0963, 0.3604, 0.8747], ["N", "2i", 0.1659, 0.4649, 0.129], ["N", "2i", 0.3461, 0.4512, 0.31], ["Br", "2i", 0.4886, 0.9186, 0.651]], "relaxed_in": "r²SCAN+rVV10", "starting_structure": "a measured one from the Crystallography Open Database"}, "ground_state": {"method": "r²SCAN+rVV10", "program": "dft", "energy_above_hull_meV_per_atom": 223, "magnetic_order": "none"}, "notes_on_the_results": {"notes": ["Every transition is moved up by 0.68 eV, which makes the least direct gap 3.79 eV, as in HSE06. The band gap in HSE06 is 3.73 eV, and without phonons nothing is absorbed between the two.", "The transition across r²SCAN+rVV10's least direct gap, at the zone-boundary point k = (0, 0.5, −0.5), is forbidden or nearly so: its Kane energy 2|p|²/m is under 0.01 eV. The first transition at that point whose mean Kane energy is 1 eV or more lies 0.19 eV higher. But absorption is strong just above that gap, so the transition across the least direct gap doesn't describe the edge.", "Some polarisation reaches 1 per μm at 3.80 eV, and at 3.96 eV all of them do, a spread of 0.15 eV. The first polarisation lies at 46° from c and the last at 28° from a, 83° apart.", "Up to 11 eV, the mean ε₂, smoothed by 0.1 eV, has 6 peaks, of which the lowest in energy and the most prominent are 4.4 at 4.0 eV, 3.7 at 5.3 eV, 2.7 at 6.1 eV and 2.1 at 7.8 eV.", "The remaining notes are on the crystal's structure and ground state.", "Its volume ends 7% smaller than in the measured structure from which it began. The calculation leaves out thermal and zero-point expansion."]}, "run_times": {"this_property": ["HSE06 single point with band energies (60 atoms, 12 k-points, bands at 7 k-points): 37 s on 32 vCPUs (Intel Xeon).", "r²SCAN+rVV10 single point with independent-particle optics (60 atoms, 32 k-points, 243 bands, k·p interpolation between the k-points): 47 s on 16 vCPUs (AMD EPYC).", "r²SCAN+rVV10 single point with independent-particle optics (60 atoms, 32 k-points, 1 k-point for the optics, 85 empty bands): 35 s on 16 vCPUs (AMD EPYC).", "Together these used 42 vCPU-minutes."]}}